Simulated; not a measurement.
{"formula": "Ti6NbIn", "space_group": "Pm-3", "property": "magnetic ordering temperature, exchange couplings and magnons", "method": {"name": "r²SCAN linear response, with a classical Monte Carlo", "program": "The DFT code and UppASD 6.0.2"}, "notes": ["The spins are turned slightly, with all the electrons free to relax, and the energy is mapped on E = −Σ J e·e over pairs of unit vectors, so a positive J favours parallel spins.", "The Curie–Weiss temperature is much rougher than an ordering temperature, and can have the wrong sign where couplings compete.", "A coupling's neighbours are the number of such pairs that an atom of its first site has, on average.", "The remaining notes are on the crystal's structure and ground state.", "r²SCAN can give a metal moments that are too large, or that the real one lacks, and can choose the wrong order."], "caution": "Some of these results are doubtful; see the notes after them.", "structure": {"cell": {"a": 5.233}, "sites": [["Ti", "6f", 0.2486, 0, 0.5], ["Nb", "1a", 0, 0, 0], ["In", "1b", 0.5, 0.5, 0.5]], "relaxed_in": "r²SCAN", "starting_structure": "a calculated one from the Alexandria database"}, "values": {"neel_temperature_K": 83, "mean_field_temperature_K": 197, "curie_weiss_temperature_K": 138, "model_keeps_the_order": true, "magnon_bandwidth_meV": 276, "fastest_magnon_speed_km_per_s": 15, "mean_spins_with_what_they_induce_μB": {"Ti": 0.73}, "chief_couplings": [{"pair": "Ti–Ti", "distance_Å": 2.6, "neighbours": 1, "spins": "opposed", "J_meV": -8.3}, {"pair": "Ti–Ti", "distance_Å": 2.63, "neighbours": 1, "spins": "parallel", "J_meV": 29.2}, {"pair": "Ti–Ti", "distance_Å": 3.2, "neighbours": 4, "spins": "half opposed", "J_meV": -2.9}, {"pair": "Ti–Ti", "distance_Å": 3.2, "neighbours": 4, "spins": "half opposed", "J_meV": -1.6}, {"pair": "Ti–Ti", "distance_Å": 4.89, "neighbours": 8, "spins": "half opposed", "J_meV": 3.7}, {"pair": "Ti–Ti", "distance_Å": 4.9, "neighbours": 8, "spins": "half opposed", "J_meV": {"from": 1.7, "to": 2.6}}, {"pair": "Ti–Ti", "distance_Å": 5.85, "neighbours": 8, "spins": "half opposed", "J_meV": {"from": -3.6, "to": 5.8}}]}, "ground_state": {"method": "r²SCAN", "program": "dft", "energy_above_hull_meV_per_atom": 62, "magnetic_order": "antiferromagnetic"}, "notes_on_the_results": {"notes": ["In this calculation it is a metal.", "All of one atom's couplings add up to: Ti +51.6 meV. In such a sum each counts as positive where it favours this order. The model fades them out between 12 and 24 Å, and each sum is of the faded ones, though the chief couplings are given whole. In the model, parallel spins lie 7.5 meV per spin above this order, with the structure held.", "In the model this order is stable against every small turn, so no spiral, canting or other order lies lower.", "Moments this small change their size as they turn, which the model leaves out, so the temperatures may be wrong by a factor of two or more. Couplings that oppose this order cancel 56% of those that favour it. The Monte Carlo's figure is sensitive to errors in that share.", "The magnons are from linear spin-wave theory without anisotropy. The higher magnons would be broadened by the electrons' spin flips. The model holds these small moments at a fixed size, so its magnons may be far off.", "The response is on a k-mesh of 343 points, with a smearing of 0.1 eV.", "A metal's distant couplings converge slowly. In our test on 142 metals of up to 16 atoms, by the force theorem, a k-mesh 1.5 times as fine, with the couplings faded out by 36 Å, changed the mean-field temperature by a median 1%. It changed those stiffnesses and magnon speeds that we would give as values by a median 3%, and one in ten by over 14%, and it reversed the order's stability against small turns in 9 of the metals.", "The remaining notes are on the crystal's structure and ground state.", "In its magnetic order, a distortion strains the crystal by up to 0.4% and shifts atoms by up to 0.02 Å, which is averaged out in the structure that is given."]}, "run_times": {"this_property": ["r²SCAN single point (16 atoms, 4×4×4 k-mesh, spin-polarised, light settings): 9 s on 4 vCPUs (Intel Xeon).", "r²SCAN single point with exchange couplings (16 atoms, 7×7×7 k-mesh, spin-polarised): 35 min on 16 vCPUs (Intel Xeon).", "UppASD, classical Heisenberg Monte Carlo temperature scan with the model's ground state and spin waves (12 spins and 14,652 couplings per cell, supercells of some thousands of spins): 6.5 min on 4 vCPUs (AMD EPYC).", "Together these used 9.8 vCPU-hours."]}}